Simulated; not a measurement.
{"formula": "Ca6In2NSe", "space_group": "Fm-3m", "property": "band gap and magnetic moments under pressure", "method": {"name": "r²SCAN+rVV10, from cells of slightly less and more volume with the shape and atoms relaxed, at 0 K", "program": "dft", "known_error": "In our tests of r²SCAN on nine mostly stiff crystals without moments, the gap's dE/d ln V was on average 1.0 eV from the measured one and its dE/dP 7 meV per GPa, though a soft crystal's error per GPa can be many times that, and those tests say nothing of a magnet's slopes."}, "notes": ["The remaining notes are on the crystal's structure and ground state.", "r²SCAN+rVV10 can choose the wrong magnetic order, or give one to a crystal that really has none."], "caution": "Some of these results are doubtful; see the notes after them.", "structure": {"cell": {"a": 10.367}, "sites": [["Ca", "24e", 0.2307, 0, 0], ["In", "8c", 0.25, 0.25, 0.25], ["N", "4a", 0, 0, 0], ["Se", "4b", 0.5, 0.5, 0.5]], "relaxed_in": "r²SCAN+rVV10", "starting_structure": "a calculated one from the Alexandria database"}, "values": {"gap_slope_with_pressure_meV_per_GPa": -3.9, "gap_slope_with_log_volume_eV": 0.17, "least_direct_gap_slope_with_log_volume_eV": 0.17, "log_moment_slope_with_log_volume": 0.36, "hydrostatic_bulk_modulus_GPa": 43.1}, "ground_state": {"method": "r²SCAN+rVV10", "program": "dft", "energy_above_hull_meV_per_atom": 86, "band_gap_eV": 0.29, "magnetic_order": "antiferromagnetic"}, "notes_on_the_results": {"notes": ["With 1% less and more volume (steps of 0.01 in ln V), and the shape and atoms relaxed, in the same magnetic order, the pressure changes by +0.44 and −0.42 GPa, which is a bulk modulus of 43.1 GPa.", "The r²SCAN+rVV10 gap changes by −2 meV when squeezed and by +2 meV when stretched, so dE/d ln V is 0.17 eV and dE/dP is −3.9 meV per GPa.", "The gap stays direct, so the least direct gap has nearly the same slope.", "The integral of the spin density's size, which is 0.21 μB per atom, changes by −0.36% when squeezed and by +0.36% when stretched, so d ln m/d ln V is 0.36.", "Its elastic constants didn't settle whether the structure is mechanically stable, and these results are for it with its symmetry kept.", "A slope of under 1 eV in the volume is within the method's error, so even its sign is unsure.", "The remaining notes are on the crystal's structure and ground state.", "In its magnetic order, a distortion strains the crystal by up to 0.4% and shifts atoms by up to 0.01 Å, which is averaged out in the structure that is given.", "In r²SCAN+rVV10, a gap as narrow as this crystal's is often half the real one, or less."]}, "run_times": {"this_property": ["r²SCAN+rVV10 relaxation in a fixed cell, 5 runs (20 atoms, 108 k-points, spin-polarised): from 28 s (1 step) to 87 s (4 steps) on 16 vCPUs (Intel Xeon), summing to 3.9 min.", "r²SCAN+rVV10 single point with band energies, 3 runs (20 atoms, 108 k-points, bands at 48 k-points, spin-polarised): 32 to 51 s each on 16 vCPUs (Intel Xeon), summing to 2.1 min.", "Together these used 95 vCPU-minutes."]}}